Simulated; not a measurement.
{"formula": "Rb2UF8", "space_group": "Imm2", "property": "effective masses", "method": {"name": "r²SCAN without spin–orbit coupling or phonons, as the bare bands' conductivity masses, averaged over each edge's carriers at 300 K", "program": "The DFT code and BoltzTraP2 26.3.1"}, "notes": ["A carrier's mass is the harmonic mean over directions.", "The distance to the next band is the least at one k-point, among the states within 0.1 eV of the edge.", "A density-of-states mass gives the effective density of states at 300 K, and can lie under the conductivity mass where a band isn't parabolic.", "Values are capped at 50 mₑ. A heavier mass is only rough, and the interpolation's noise can make it far too light.", "In reality an actinide's 5f bands are much changed by spin–orbit coupling and by correlation, which are left out, so the figures for any edge that is made of them are only a rough guide.", "Coordinates of k are in the reciprocal axes of the conventional cell.", "The remaining notes are on the crystal's structure and ground state.", "In our tests against measurement, r²SCAN bound uranium's fluorides and chlorides too strongly, by 0.06 to 0.24 eV per atom, and most at its highest valences.", "Where empty 5f levels set the gap, that in r²SCAN can be far narrower than a hybrid functional's, and we haven't tested it against measurement.", "With spin–orbit coupling a gap in r²SCAN is usually too narrow, so it needn't be nearer the real one than the gap without."], "caution": "Some of these results are doubtful; see the notes after them.", "structure": {"cell": {"a": 6.112, "b": 12.45, "c": 5.189}, "sites": [["Rb", "4d", 0, 0.3183, 0], ["U", "2a", 0, 0, 0.1304], ["F", "4c", 0.2733, 0, 0.3737], ["F", "4d", 0, 0.1489, 0.3479], ["F", "8e", 0.2088, 0.1031, 0.9168]], "relaxed_in": "r²SCAN", "starting_structure": "a calculated one from the Alexandria database"}, "values": {"electron_mass_mₑ": "over 50", "electron_masses_by_direction_mₑ": {"along c": "over 50", "along a": "over 50", "along b": "over 50"}, "electron_density_of_states_mass_mₑ": 32, "effective_density_of_conduction_states_at_300_K_per_cm3": 4.6e+21, "conduction_bottom_at": "zone-boundary point k = (0, 1, 0)", "distance_to_the_next_conduction_band_eV": 0.01, "hole_mass_mₑ": 28, "hole_masses_by_direction_mₑ": {"along c": 19, "along b": 35, "along a": 38}, "hole_density_of_states_mass_mₑ": 24, "effective_density_of_valence_states_at_300_K_per_cm3": 3e+21, "valence_top_at": "Γ", "distance_to_the_next_valence_band_eV": 0.0}, "ground_state": {"method": "r²SCAN", "program": "dft", "energy_above_hull_meV_per_atom": 0, "magnetic_order": "none"}, "notes_on_the_results": {"notes": ["Electrons, whose edge lies at the zone-boundary point k = (0, 1, 0): 110 mₑ along c, 220 along a and 350 along b, with a harmonic mean of 180. Their density-of-states mass, with all bands and valleys, is 32.4 mₑ. At the edge's own wavevector, the next band lies 0.12 eV higher. Among the states within 0.1 eV of the edge, that vertical distance falls to about 0.01 eV.", "HSE06 puts the valence top near k = (0.1, 0, 0.39), so the holes' masses may differ from these.", "With spin–orbit coupling the valence top is at a point near k = (0.08, 0.5, 0.5), so the holes' masses may differ from these."], "on_the_method": {"known_error": "We have no test on bands as narrow as its electrons' and holes', whose masses depend strongly on the functional, and whose real carriers often hop as small polarons."}}, "run_times": {"this_property": ["r²SCAN single point with band energies (11 atoms, 48 k-points, bands at 54 k-points): 16 s on 4 vCPUs (AMD EPYC).", "r²SCAN single point with band energies, 3 runs (11 atoms, 48 k-points): from 14 s (bands at 219 k-points) to 21 s (bands at 320 k-points) on 16 vCPUs (AMD EPYC), summing to 55 s.", "BoltzTraP2, band interpolation and Boltzmann transport (11 atoms, 12 bands, 233 irreducible k-points): 8 s on 4 vCPUs (Intel Xeon).", "Together these used 16 vCPU-minutes."]}}